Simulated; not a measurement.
{"formula": "C11H14N2O4", "space_group": "P2_1", "property": "band gap", "method": {"name": "HSE06, without phonons or spin–orbit coupling, but for the values that name the coupling", "program": "dft", "known_error": ""}, "notes": ["Coordinates of k are in the reciprocal axes of the conventional cell."], "structure": {"cell": {"a": 3.999, "b": 15.918, "c": 8.391, "beta": 96.76}, "sites": [["C", "2a", -0.0134, 0, 0.301], ["C", "2a", 0.0131, 0.148, 0.364], ["C", "2a", 0.0633, 0.928, 0.2018], ["C", "2a", 0.0814, 0.0809, 0.2668], ["C", "2a", 0.1653, 0.6364, 0.499], ["C", "2a", 0.1767, 0.4863, 0.5617], ["C", "2a", 0.1992, 0.6631, 0.1133], ["C", "2a", 0.2492, 0.5519, 0.4659], ["C", "2a", 0.2825, 0.8855, 0.9625], ["C", "2a", 0.4135, 0.9295, 0.8239], ["C", "2a", 0.4262, 0.6879, 0.2645], ["H", "2a", 0.0094, 0.7112, 0.0813], ["H", "2a", 0.0726, 0.6031, 0.1276], ["H", "2a", 0.0573, 0.8483, 0.9253], ["H", "2a", 0.1648, 0.7572, 0.4276], ["H", "2a", 0.2165, 0.0934, 0.1653], ["H", "2a", 0.2437, 0.4227, 0.5316], ["H", "2a", 0.2168, 0.9684, 0.7596], ["H", "2a", 0.378, 0.5394, 0.3624], ["H", "2a", 0.3509, 0.6567, 0.0138], ["H", "2a", 0.373, 0.4694, 0.1321], ["H", "2a", 0.3746, 0.1415, 0.7084], ["H", "2a", 0.4711, 0.8448, 0.0279], ["H", "2a", 0.4508, 0.2477, 0.7538], ["H", "2a", 0.4959, 0.8835, 0.7406], ["O", "2a", 0.0111, 0.8549, 0.2347], ["O", "2a", 0.0655, 0.2913, 0.3987], ["O", "2a", 0.1965, 0.9515, 0.0699], ["O", "2a", 0.3109, 0.2332, 0.2101], ["N", "2a", 0.1358, 0.2284, 0.3216], ["N", "2a", 0.2512, 0.699, 0.4056]], "relaxed_in": "r²SCAN+rVV10", "starting_structure": "a measured one from the Crystallography Open Database"}, "values": {"band_gap_eV": 2.89, "gap_type": "direct", "valence_top_at": "zone-boundary point k = (0.5, 0, 0)", "conduction_bottom_at": "zone-boundary point k = (0.5, 0, 0)", "least_direct_gap_eV": 2.89, "band_gap_with_spin_orbit_eV": 2.89}, "ground_state": {"method": "r²SCAN+rVV10", "program": "dft", "energy_above_hull_meV_per_atom": 268, "band_gap_eV": 2.13, "magnetic_order": "none"}, "notes_on_the_results": {"notes": ["Spin–orbit coupling doesn't change the gap in r²SCAN on this structure, and so is taken not to change HSE06's.", "The remaining notes are on the crystal's structure and ground state.", "Its volume ends 8% smaller than in the measured structure from which it began. The calculation leaves out thermal and zero-point expansion."]}, "run_times": {"this_property": ["HSE06 single point with band energies (62 atoms, 20 k-points, bands at 6 k-points): 36 s on 32 vCPUs (Intel Xeon).", "r²SCAN single point, 2 runs (62 atoms): 5 s (20 k-points) and 12 s (80 k-points) on 16 vCPUs (AMD EPYC).", "r²SCAN single point with band energies, 3 runs (62 atoms, 20 k-points): from 9 s (bands at 17 k-points) to 57 s (bands at 68 k-points) on 16 vCPUs, summing to 94 s.", "r²SCAN+SOC single point with band energies (62 atoms, 20 k-points, with a search for the band edges over many further k-points): 82 s on 16 vCPUs (AMD EPYC).", "Together these used 71 vCPU-minutes.", "Of these, the runs added for a study of the band edges with spin–orbit coupling (methods run: r²SCAN, r²SCAN+SOC) used 51 vCPU-minutes.", "A calculation may also rest on runs that weren't added for it."]}}